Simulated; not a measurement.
{"formula": "HoGa2", "space_group": "P6/mmm", "property": "surface energy and work function", "of": {"face": "(1 0 -1 1)", "termination": "Ga, with Ho at 0.45 Å beneath it as cut"}, "method": {"name": "r²SCAN on a slab", "program": "our DFT code", "known_error": "In our r²SCAN tests, work functions were 0.2 eV too low on average and up to 0.7 (37 faces of 16 crystals), and five elements' mean surface energies within 21% of measurement; compounds' are untested."}, "notes": ["The surface stress is rough: in our test on one face of a metal, it went from 0.8 to 1.9 N/m with the mesh and the thickness.", "The cut breaks 26.5 Ho–Ga (3.15 Å) and 4.4 Ga–Ga (2.40 Å) bonds per nm², for the two new faces together.", "The slab is bare and stoichiometric. A learned potential (PET-OMat) chose its cut and starting positions, from which r²SCAN relaxed it, with its middle held. A reconstruction may have been missed, and no other thickness was tried.", "The remaining notes are on the crystal's structure and ground state.", "Ho is calculated as trivalent, with its 4f electrons held in the core, so their moment and levels are left out. Its PAW file is pslibrary's, regenerated with an added f projector that was set by agreement with VASP."], "caution": "The crystal's structure or ground state is in some doubt; see the notes after the results.", "values": {"surface_energy_J_per_m2": 1.14, "work_function_eV": 4.16, "tensile_surface_stress_averaged_over_directions_N_per_m": 1.0, "outer_atoms_move_out_from_slab_middle_A": {"Ga": -0.08}}, "structure": {"cell": {"a": 4.16, "c": 4.078}, "sites": [["Ho", "1a", 0, 0, 0], ["Ga", "2d", "1/3", "2/3", 0.5]], "relaxed_in": "r²SCAN", "starting_structure": "a measured one from the Crystallography Open Database", "slab": {"atoms": 18, "thickness_A": 16.2, "surface_cell": {"a": 4.16, "b": 5.83, "gamma": 69.1}}}, "ground_state": {"method": "r²SCAN", "program": "our DFT code", "energy_above_hull_meV_per_atom": 0, "magnetic_order_without_4f_moments": "none"}, "notes_on_the_results": {"notes": ["The remaining notes are on the crystal's structure and ground state.", "Learned potentials relaxed some other structures of this formula and put them higher, and DFT didn't calculate them, so one may still be lower."]}, "run_times": {"this_property": ["The learned potential PET-OMat, first guess at the structure, which DFT may not use (3 atoms): 7 s on 4 vCPUs (AMD EPYC).", "The learned potential PET-OMat, screening and relaxations of candidate slabs, 3 runs (at most 112 atoms): from 19 s (1 face) to 2.2 min (12 faces) on 16 vCPUs, summing to 3.1 min.", "Our DFT code, r²SCAN relaxation in a fixed cell (18 atoms, 81 k-points, cell with vacuum, 5 steps): 1.7 min on 4 vCPUs (Intel Xeon 6975P-C).", "Our DFT code, r²SCAN relaxation in a fixed cell, 3 runs (cell with vacuum): from 11 s (12 atoms, 81 k-points, 4 steps) to 42 s (24 atoms, 45 k-points, 6 steps) on 16 vCPUs (Intel Xeon), summing to 67 s.", "Our DFT code, r²SCAN single point, 6 runs: from 9 s (3 atoms, 2,704 k-points) to 77 s (6 atoms, 1,638 k-points) on 4 vCPUs, summing to 5.1 min.", "Our DFT code, r²SCAN single point, 2 runs (cell with vacuum): 18 s (12 atoms, 182 k-points) and 49 s (24 atoms, 91 k-points) on 16 vCPUs (Intel Xeon).", "Together these used 1.9 vCPU-hours.", "These runs were for 4 cuts of its faces together."]}}